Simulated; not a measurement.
{"formula": "LaCu2Ag", "space_group": "Cmcm", "property": "plasma frequency and Fermi velocity", "method": {"name": "r²SCAN", "program": "The DFT code and BoltzTraP2 26.3.1", "known_error": "In our tests on 28 metals, its plasma frequencies missed the measured ones by 13% in the median and were mostly too high, most of all in the magnets Fe and FeSn, at 1.7 and 2.6 times the measured."}, "notes": ["BoltzTraP2 interpolated the bands from 972 irreducible k-points. The sums over the Fermi surface are at 300 K, without spin–orbit coupling. The plasma frequency is Drude's, unscreened. All electrons are taken to have one mean free path λ, which isn't calculated. Correlations that make electrons heavier are left out."], "caution": "The crystal's structure or ground state is in some doubt; see the notes after the results.", "values": {"plasma_frequency_eV": 3.65, "rms_fermi_velocity_1e5_m_per_s": 4.64, "resistivity_times_mean_free_path_1e-16_ohm_m2": 18.3, "lowest_plasma_frequency_eV": 3.34, "highest_plasma_frequency_eV": 3.88, "resistivity_times_mean_free_path_along_best_axis_1e-16_ohm_m2": 15.7, "resistivity_times_mean_free_path_along_worst_axis_1e-16_ohm_m2": 22.4}, "structure": {"cell": {"a": 4.055, "b": 18.549, "c": 4.308}, "sites": [["La", "4c", 0, 0.1203, 0.25], ["Cu", "4c", 0, 0.3161, 0.25], ["Cu", "4c", 0, 0.7478, 0.25], ["Ag", "4c", 0, 0.4558, 0.25]], "relaxed_in": "r²SCAN", "starting_structure": "a calculated one from the Alexandria database"}, "ground_state": {"method": "r²SCAN", "program": "dft", "energy_above_hull_meV_per_atom": 41, "magnetic_order": "none"}, "notes_on_the_results": {"notes": ["The plasma frequency is 3.88 eV along c, 3.71 along a and 3.34 along b, with a root mean square of 3.65. On their own k-mesh, these sums have 0.48 states per eV and atom at the Fermi level.", "The resistivity times λ is 15.7 × 10⁻¹⁶ Ω m² along c, 18.1 along a and 22.4 along b, with a harmonic mean of 18.3.", "The remaining notes are on the crystal's structure and ground state.", "The crystal's relaxation moved far from the starting structure.", "The crystal's relaxation began in space group P2_1/m with 8 atoms in the primitive cell, and ended within 0.03 Å of the higher symmetry of space group Cmcm."]}, "run_times": {"this_property": ["r²SCAN single point with band energies, 5 runs (8 atoms, 288 k-points): from 10 s (bands at 140 k-points) to 23 s (bands at 972 k-points) on 16 vCPUs (AMD EPYC), summing to 79 s.", "BoltzTraP2, band interpolation and Boltzmann transport, 3 runs (8 atoms, 7 bands): from 5 s (140 irreducible k-points) to 7 s (972 irreducible k-points) on 4 vCPUs (AMD EPYC), summing to 18 s.", "Together these used 22 vCPU-minutes."]}}